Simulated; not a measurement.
{"material": "amorphous SiO₂/largely crystalline HfO₂ with an oxide layer of 50% Ac and 50% Tl, at 3.6×10¹⁴ cations/cm²", "family": "thinner and thicker dipole layers between amorphous silica and largely crystalline hafnia", "design": {"dopant": "Ac", "codopant": "Tl", "share": 50, "cations": 4}, "added_cations_1e14_per_cm2": {"Ac": 1.81, "Tl": 1.81}, "method": "Learned potentials made this structure. NEP89 quenched the two films, and PET-MAD relaxed them, and then, with every mass set to 25 u, melted the middle of the stack at 5000 K, held it at 3200 K for 4.5 ps, cooled it to 1400 K in 9 ps and then to 100 K, and relaxed it. r²SCAN at 500 eV (PAW, Γ point, dipole correction) then relaxed it for up to 12 steps, towards 0.12 eV/Å. Atoms tagged 0 stayed where the potentials put them, and those tagged 2 moved as one body. The undoped stacks' and crystalline oxides' values were calculated beforehand in the DFT code, with the same PAW files. A threshold shift is the vacuum step of a blank, which is the same stack with a layer of HfO₂, less this stack's. The blank's layer has as many cations as this one. What HSE06 adds to the blank is taken from a blank with eight. No cell was tested for whether bonds still join the silica to the hafnia.", "check_against_measurements": "At this dose the method failed its check. With La, Al and Y, mean shifts from the blank were 0.165 V off, where predicting no shift gives 0.166, though the three came out in the measured order. From the stack with no layer, which wasn't the check's zero, they were 0.05 V off. The measured values were interpolated or scaled from other doses, and the other elements and quantities are unchecked at this one. No measured shift was compared for Ac. No measured shift was compared for Tl.", "limits": "There is no silicon channel, gate metal or fixed charge, and the layer was put at the interface by hand. The potentials have no explicit long-range electrostatics. PET-MAD's energies favour large dipoles more than r²SCAN's do, so it probably exaggerates differences between layers. The slab's free faces can set its gap. The melt's height is fixed by an assumed volume for each oxide, which the added thickness mostly repeats.", "note": "This is one small glass. Its step scatters from glass to glass by 0.6 to 1.2 V, depending on the layer, so only the mean of many is a prediction. A state's shares are as the DFT code divides it among the atoms, and another division would give other shares.", "zero_of_the_shifts": "The blank only adds HfO₂ to HfO₂, which should shift nothing, yet its vacuum step lies 0.21 ± 0.05 V from that of the stack with no layer, for an unknown cause. So the zero of these shifts is unsure by about that much, and those from the blank were mostly more negative than the measured ones.", "threshold_shift_of_all_cells_V": {"mean": -0.551, "standard_error": 0.073, "cells": 127, "mean_from_the_stack_with_no_layer": -0.332}, "r2SCAN": {"vacuum_step_hafnia_less_silica_eV": -0.606, "slab_gap_eV": 3.953, "highest_filled_state_shares": {"O": 0.96, "Si": 0.0, "Hf": 0.04, "Ac": 0.0, "Tl": 0.0}, "lowest_empty_state_shares": {"O": 0.4, "Si": 0.01, "Hf": 0.54, "Ac": 0.01, "Tl": 0.05}, "threshold_shift_V": -0.617, "largest_force_left_eV_per_angstrom": 0.063, "dopants": {"Ac": {"effective_coordination_number": 4.54, "oxygen_bond_angstrom": 2.49, "share_of_its_oxygens_on_Si": 0.7, "share_of_its_oxygens_on_Hf": 0.5}, "Tl": {"effective_coordination_number": 6.36, "oxygen_bond_angstrom": 2.901, "share_of_its_oxygens_on_Si": 0.73, "share_of_its_oxygens_on_Hf": 0.47}}, "Si_O_Si_bridges": 40, "oxygens_on_one_Si": 16, "O_O_bonds": 0}, "structure_from_the_learned_potentials": {"cell_angstrom": [10.5, 10.5, 28.0], "elements": "O O Si O Si O Si O O O O Si O Si O O Si O O O O O O Si O O O O Si O O O Si Si Si O O Si O O Si O Si O O Si Si O O Si O Si Si O Si Si O O O O O O O O O O O Si O O Si Si Hf O O Hf O Hf Hf O O O O O O Hf O Hf O O O O O Hf Hf O Hf Hf O O Hf Hf O O Hf Hf Hf O O Hf O Hf O O O O O O Hf Hf O O O Hf O Hf O O O O O O O O O O O O Hf O O O Hf Hf Ac Tl O Tl O O O Ac", "tags": "11100011000100101010111111001111011110100100110001010000101110011011010122222211221222221121222212211121121121211122221212121121112111112112112111111111", "positions_angstrom": [[5.33, 2.23, 12.739], [3.508, 5.937, 9.63], [1.545, 3.367, 14.642], [10.055, 2.446, 9.091], [4.059, 4.326, 6.141], [10.076, 6.903, 7.933], [2.532, 6.634, 10.657], [7.457, 4.872, 10.712], [9.13, 8.247, 6.054], [6.52, 6.773, 7.896], [8.006, 0.011, 5.986], [4.343, 8.865, 10.887], [5.602, 4.932, 6.075], [1.937, 6.441, 5.833], [2.022, 5.585, 11.731], [5.473, 0.71, 6.724], [8.53, 7.481, 11.508], [7.048, 4.171, 8.128], [4.952, 3.929, 9.758], [9.766, 10.467, 7.839], [9.029, 0.466, 10.341], [5.588, 8.216, 10.064], [3.448, 9.65, 9.756], [3.194, 0.729, 9.547], [6.841, 2.514, 10.554], [7.612, 6.883, 12.758], [3.003, 5.303, 5.295], [2.064, 6.485, 7.459], [8.24, 0.06, 11.688], [9.838, 6.516, 11.668], [2.138, 3.616, 9.605], [8.601, 1.056, 12.928], [3.913, 1.186, 6.568], [8.23, 7.006, 14.31], [6.591, 3.964, 9.719], [4.438, 9.652, 12.29], [1.7, 4.424, 15.826], [9.46, 9.825, 6.349], [0.261, 2.923, 11.446], [7.665, 1.368, 8.181], [1.809, 9.397, 6.091], [8.038, 7.645, 9.965], [6.841, 5.403, 7.073], [6.835, 9.361, 8.1], [9.881, 7.194, 14.292], [0.931, 2.587, 10.044], [6.793, 7.977, 8.955], [0.389, 10.054, 5.565], [3.007, 0.001, 5.858], [4.456, 2.097, 14.16], [3.948, 2.685, 5.849], [3.511, 4.402, 9.189], [1.074, 7.456, 8.294], [0.328, 6.162, 5.528], [9.141, 1.09, 8.855], [9.542, 6.713, 6.406], [4.574, 7.858, 15.106], [3.537, 4.511, 7.622], [4.428, 1.387, 10.377], [3.064, 2.974, 14.011], [4.318, 0.546, 14.521], [3.166, 1.264, 8.013], [1.465, 8.93, 7.654], [0.514, 4.302, 13.667], [1.344, 7.418, 9.872], [2.218, 7.992, 5.329], [8.727, 9.043, 12.039], [5.727, 1.544, 11.307], [8.254, 5.712, 6.293], [1.734, 1.152, 10.131], [6.946, 0.243, 7.23], [5.948, 2.615, 16.81], [9.629, 9.064, 22.267], [2.626, 2.566, 20.699], [7.875, 4.97, 22.694], [7.878, 1.156, 21.179], [9.624, 2.569, 20.696], [4.377, 1.156, 21.182], [4.424, 7.285, 17.091], [7.858, 1.268, 19.115], [2.626, 7.814, 20.682], [0.878, 10.208, 22.699], [6.305, 1.032, 16.95], [7.881, 10.213, 22.7], [9.628, 5.287, 20.88], [6.128, 9.065, 22.271], [6.126, 0.041, 20.89], [0.879, 6.402, 21.162], [7.757, 5.871, 18.898], [7.257, 3.545, 17.247], [4.374, 10.212, 22.705], [9.769, 6.89, 16.891], [9.633, 7.815, 20.68], [2.628, 3.82, 22.28], [6.127, 3.823, 22.275], [7.875, 2.527, 22.651], [1.215, 5.378, 17.579], [9.626, 3.821, 22.278], [9.629, 0.041, 20.884], [3.445, 7.646, 11.491], [3.569, 9.197, 14.137], [0.746, 6.195, 13.083], [4.379, 2.525, 22.656], [0.824, 1.532, 18.795], [8.284, 5.404, 16.963], [0.878, 1.155, 21.178], [9.455, 2.347, 18.492], [0.772, 1.956, 14.857], [0.877, 7.766, 22.638], [9.703, 8.138, 18.568], [0.878, 4.964, 22.696], [0.79, 8.153, 15.686], [4.452, 6.188, 18.962], [4.487, 0.99, 19.112], [6.128, 5.288, 20.874], [7.88, 7.772, 22.633], [6.123, 2.567, 20.695], [2.629, 5.285, 20.882], [2.968, 2.306, 18.535], [7.878, 6.405, 21.16], [8.042, 5.495, 14.922], [4.379, 4.969, 22.696], [0.488, 9.251, 17.586], [2.627, 9.063, 22.27], [10.229, 9.805, 15.156], [6.249, 10.306, 18.629], [0.873, 2.522, 22.652], [2.328, 6.993, 16.804], [7.572, 8.21, 15.093], [5.466, 2.83, 15.256], [6.129, 7.818, 20.681], [4.858, 3.281, 17.848], [9.825, 4.219, 17.626], [7.966, 9.141, 18.282], [5.09, 8.926, 17.815], [2.196, 9.662, 15.551], [4.381, 7.771, 22.633], [6.021, 5.934, 16.946], [5.892, 4.915, 18.706], [2.627, 0.039, 20.886], [1.898, 7.646, 13.939], [2.317, 4.154, 18.501], [4.378, 6.404, 21.161], [0.915, 0.598, 16.523], [8.786, 3.642, 12.313], [5.033, 5.742, 13.505], [0.599, 6.596, 19.074], [0.848, 0.383, 12.898], [6.633, 0.19, 11.459], [2.61, 1.565, 16.806], [9.48, 1.291, 16.831], [8.01, 10.48, 15.3]]}, "structure_after_r2SCAN": {"cell_angstrom": [10.5, 10.5, 28.0], "elements": "O O Si O Si O Si O O O O Si O Si O O Si O O O O O O Si O O O O Si O O O Si Si Si O O Si O O Si O Si O O Si Si O O Si O Si Si O Si Si O O O O O O O O O O O Si O O Si Si Hf O O Hf O Hf Hf O O O O O O Hf O Hf O O O O O Hf Hf O Hf Hf O O Hf Hf O O Hf Hf Hf O O Hf O Hf O O O O O O Hf Hf O O O Hf O Hf O O O O O O O O O O O O Hf O O O Hf Hf Ac Tl O Tl O O O Ac", "tags": "11100011000100101010111111001111011110100100110001010000101110011011010122222211221222221121222212211121121121211122221212121121112111112112112111111111", "positions_angstrom": [[5.148, 2.459, 12.692], [3.438, 5.926, 9.649], [1.293, 3.68, 14.556], [10.055, 2.446, 9.091], [4.059, 4.326, 6.141], [10.076, 6.903, 7.933], [2.517, 6.67, 10.686], [7.41, 4.985, 10.646], [9.13, 8.247, 6.054], [6.52, 6.773, 7.896], [8.006, 0.011, 5.986], [4.358, 8.906, 10.908], [5.602, 4.932, 6.075], [1.937, 6.441, 5.833], [1.951, 5.711, 11.812], [5.473, 0.71, 6.724], [8.481, 7.639, 11.468], [7.048, 4.171, 8.128], [4.928, 3.971, 9.736], [9.766, 10.467, 7.839], [8.943, 0.497, 10.338], [5.624, 8.247, 10.104], [3.501, 9.677, 9.737], [3.168, 0.739, 9.546], [6.782, 2.599, 10.566], [7.556, 6.938, 12.645], [3.003, 5.303, 5.295], [2.064, 6.485, 7.459], [8.102, 0.199, 11.685], [9.856, 6.794, 11.622], [2.108, 3.607, 9.605], [8.459, 1.228, 12.889], [3.913, 1.186, 6.568], [8.056, 7.168, 14.217], [6.557, 4.026, 9.708], [4.324, 9.73, 12.302], [1.406, 4.814, 15.692], [9.46, 9.825, 6.349], [0.264, 2.878, 11.479], [7.665, 1.368, 8.181], [1.809, 9.397, 6.091], [8.082, 7.725, 9.902], [6.841, 5.403, 7.073], [6.835, 9.361, 8.1], [9.7, 7.371, 14.266], [0.912, 2.572, 10.06], [6.793, 7.977, 8.955], [0.389, 10.054, 5.565], [3.007, 0.001, 5.858], [4.194, 2.415, 14.071], [3.948, 2.685, 5.849], [3.47, 4.404, 9.191], [1.074, 7.456, 8.294], [0.328, 6.162, 5.528], [9.141, 1.09, 8.855], [9.542, 6.713, 6.406], [4.299, 8.209, 15.129], [3.537, 4.511, 7.622], [4.33, 1.49, 10.384], [2.812, 3.298, 13.921], [3.998, 0.874, 14.428], [3.166, 1.264, 8.013], [1.465, 8.93, 7.654], [0.263, 4.551, 13.546], [1.358, 7.463, 9.864], [2.218, 7.992, 5.329], [8.544, 9.18, 12.051], [5.616, 1.697, 11.316], [8.254, 5.712, 6.293], [1.687, 1.118, 10.094], [6.946, 0.243, 7.23], [5.6, 2.99, 16.751], [9.244, 9.497, 22.181], [2.24, 3.0, 20.613], [7.489, 5.404, 22.608], [7.493, 1.589, 21.093], [9.238, 3.002, 20.61], [3.991, 1.589, 21.096], [4.059, 7.661, 17.091], [7.49, 1.662, 19.035], [2.241, 8.247, 20.596], [0.492, 10.641, 22.613], [5.928, 1.406, 16.895], [7.495, 10.646, 22.614], [9.242, 5.72, 20.794], [5.743, 9.498, 22.185], [5.741, 0.474, 20.804], [0.494, 6.835, 21.076], [7.377, 6.28, 18.839], [6.902, 3.914, 17.218], [3.989, 10.645, 22.619], [9.389, 7.28, 16.824], [9.247, 8.248, 20.594], [2.243, 4.253, 22.194], [5.742, 4.256, 22.189], [7.49, 2.96, 22.565], [0.851, 5.741, 17.492], [9.24, 4.254, 22.192], [9.244, 0.474, 20.798], [3.483, 7.663, 11.471], [3.297, 9.489, 14.103], [0.652, 6.463, 13.075], [3.994, 2.958, 22.57], [0.468, 1.929, 18.742], [7.941, 5.778, 16.925], [0.492, 1.588, 21.092], [9.096, 2.707, 18.385], [0.504, 2.28, 14.774], [0.492, 8.199, 22.552], [9.335, 8.532, 18.474], [0.492, 5.398, 22.61], [0.501, 8.497, 15.625], [4.08, 6.558, 18.9], [4.11, 1.392, 19.031], [5.742, 5.721, 20.788], [7.495, 8.205, 22.547], [5.737, 3.0, 20.609], [2.244, 5.718, 20.796], [2.586, 2.691, 18.456], [7.493, 6.838, 21.074], [7.791, 5.7, 14.893], [3.994, 5.402, 22.61], [0.149, 9.619, 17.529], [2.242, 9.496, 22.184], [9.931, 10.109, 15.084], [5.864, 10.717, 18.576], [0.488, 2.955, 22.566], [1.978, 7.348, 16.753], [7.302, 8.367, 14.916], [5.171, 3.184, 15.179], [5.744, 8.251, 20.595], [4.49, 3.661, 17.76], [9.484, 4.591, 17.556], [7.615, 9.567, 18.085], [4.724, 9.307, 17.793], [1.909, 10.0, 15.526], [3.996, 8.204, 22.547], [5.647, 6.296, 16.884], [5.527, 5.285, 18.648], [2.242, 0.472, 20.8], [1.696, 8.014, 13.883], [1.988, 4.558, 18.393], [3.993, 6.837, 21.075], [0.596, 0.944, 16.432], [8.711, 3.766, 12.278], [4.923, 6.062, 13.78], [0.233, 6.977, 18.979], [0.67, 0.634, 12.85], [6.489, 0.321, 11.481], [2.258, 1.959, 16.725], [9.158, 1.664, 16.733], [7.656, 10.653, 15.336]]}, "run_times": ["melt and quench of 2 cells with the learned potential PET-MAD, 64 runs (152 atoms): 2,760 to 8,044 s each on 4 vCPUs (AMD EPYC).", "r²SCAN relaxation, 127 runs (152 atoms): 263 to 1,882 s each on 16 vCPUs (AMD EPYC, Intel Xeon).", "HSE06 single point, 4 runs (152 atoms): 665 to 1,235 s each on 16 vCPUs (AMD EPYC, Intel Xeon)."]}